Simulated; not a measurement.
{"formula": "Li3Ni2RuO6", "space_group": "C2/m", "property": "a calculation that gave no result", "of": {"calculation": "magnetocrystalline anisotropy", "settings": {"functional": "r2SCAN", "self-consistent": false}}, "method": {"name": "magnetocrystalline anisotropy, for the crystal as relaxed in r²SCAN+U (U = 2.4 eV on Ni)", "program": "dft"}, "notes": ["The remaining notes are on the crystal's structure and ground state.", "r²SCAN+U can choose the wrong magnetic order, or give one to a crystal that really has none."], "caution": "The crystal's structure or ground state is in some doubt; see the notes after the results.", "structure": {"cell": {"a": 5.123, "b": 8.864, "c": 5.071, "beta": 109.84}, "sites": [["Li", "2a", 0, 0, 0], ["Li", "4g", 0, 0.3313, 0], ["Ni", "4h", 0, 0.1667, 0.5], ["Ru", "2d", 0, 0.5, 0.5], ["O", "4i", 0.2591, 0, 0.7288], ["O", "8j", 0.2366, 0.341, 0.733]], "relaxed_in": "r²SCAN+U (U = 2.4 eV on Ni)", "starting_structure": "a calculated one from the Alexandria database"}, "ground_state": {"method": "r²SCAN+U", "program": "dft", "energy_above_hull_meV_per_atom": 0, "magnetic_order": "antiferromagnetic"}, "notes_on_the_results": {"notes": ["The anisotropy is not settled, since the spins' response to spin–orbit coupling comes out unstable. An unstable response may be the method's fault, or the calculated collinear order may be no minimum.", "The remaining notes are on the crystal's structure and ground state.", "The crystal has moments on Ru, which has no U, and in our tests on such compounds the gap in r²SCAN+U was typically a third of HSE06's.", "The ground state leaves out spin–orbit coupling, which is strong on Ru, and can change or remove the moments, and with them the order and any gap."]}, "run_times": {"this_calculation": ["r²SCAN single point with force-theorem magnetic anisotropy, stopped by an error, 3 runs (24 atoms, 42 k-points, spin-polarised): 44 to 56 s each on 16 vCPUs (Intel Xeon), summing to 2.5 min."]}}